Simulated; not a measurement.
{"formula": "Sr2PtRhO6", "space_group": "C2/m", "property": "band gap", "method": {"name": "HSE06, without phonons or spin–orbit coupling", "program": "dft", "known_error": "In our one test on a magnet of a 4d or 5d metal HSE06's gap was about 2 eV wider than the measured one, and in 44 magnetic insulators of 3d metals it missed by 0.7 eV on average."}, "notes": ["Whether the gap is direct is judged in the zone of the magnetic cell, which is twice as large as the crystal's primitive cell and folds its bands.", "Spin–orbit coupling, which is left out, may change this gap.", "An atomic sphere holds only a third to three quarters of a 4d or 5d ion's spin.", "The remaining notes are on the crystal's structure and ground state.", "The magnetic orders were compared without spin–orbit coupling, which is strong on Rh, and can change which is lowest.", "r²SCAN can choose the wrong magnetic order, or give one to a crystal that really has none."], "caution": "Some of these results are doubtful; see the notes after them.", "values": {"band_gap_eV": 1.37, "gap_type": "direct", "least_direct_gap_eV": 1.37, "band_gap_with_spin_orbit_eV": null, "sizes_of_the_largest_moments_within_atomic_spheres_μB": {"Rh": 0.55}}, "structure": {"cell": {"a": 9.729, "b": 5.459, "c": 5.666, "beta": 124.87}, "sites": [["Sr", "4i", 0.2501, 0, 0.745], ["Pt", "2a", 0, 0, 0], ["Rh", "2d", 0, 0.5, 0.5], ["O", "4i", 0.2494, 0, 0.1657], ["O", "8j", 0.0504, 0.2482, 0.3058]], "relaxed_in": "r²SCAN", "starting_structure": "a calculated one from the Alexandria database"}, "ground_state": {"method": "r²SCAN", "program": "dft", "energy_above_hull_meV_per_atom": 51, "band_gap_eV": 0.23, "band_gap_with_spin_orbit_eV": 0.24, "magnetic_order": "antiferromagnetic"}, "notes_on_the_results": {"notes": ["HSE06 can hold up moments and open a false gap in a compound of a 4d or 5d metal that is really a metal, as many ruthenates and molybdates are.", "HSE06 with spin–orbit coupling isn't set up here for magnets. The change that the coupling makes in r²SCAN would leave a gap of 1.38 eV, but what it does to this partly filled shell there needn't hold in HSE06."]}, "run_times": {"this_property": ["HSE06 single point with band energies, 2 runs (20 atoms, 30 k-points, spin-polarised): 48 s (bands at 5 k-points) and 59 s (bands at 11 k-points) on 16 vCPUs (AMD EPYC)."]}}